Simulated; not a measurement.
{"step": "Co(tmeda)Cl2* + Si* → Co(tmeda)Cl* + SiCl*", "abbreviations": {"tmeda": "tetramethylethylenediamine, C6H16N2"}, "face": "CoSi₂(111)", "about": "Part of a network of reactions for the thermal atomic layer deposition of CoSi2 on itself. The slab was cut from the crystal at rev-vdW-DF2's lattice (a = 5.349 Å), and is 10.7 Å thick, with its lowest 50% of atoms held and Si outermost. In rev-vdW-DF2 it had the lowest surface energy of 18 endings of 9 low-index faces that aren't polar, each in its smallest cell, at chemical potentials midway between those of the film's equilibria with its two neighbouring solids. In rev-vdW-DF2's tests of this slab with Cl, CO and an adatom, a finer k-mesh than the energies' moved an energy of adsorption by up to 0.02 eV (1.6%), a wider cell (where the site was the same) by 0.01 eV (1.2%), and more held layers by 0.09 eV (7.5%), where the percentages are of those energies' mean size.", "method": "Plane-wave PAW DFT in our DFT code. rev-vdW-DF2 made the structures and vibrations, from starts that learned potentials proposed, and r²SCAN+rVV10, optB88-vdW and RPBE are single points on those structures. optB88-vdW is close kin to rev-vdW-DF2, so their agreement shows little, and RPBE has no dispersion, so it binds large fragments too weakly. A star marks what is adsorbed. Each fragment is alone in its cell on a clean face, where a film that grows is crowded and rough. Energies are electronic, with no zero-point energy unless they say so. The slab is Co48Si96, with its lowest 72 atoms held, in a cell of 1.49 nm² by 30 Å, with a dipole correction. Its k-mesh is 2×2 shifted for structures and 3×3 shifted for energies, which are extrapolated from a Gaussian smearing of 0.2 eV. Each energy had a search for lower electronic states. rev-vdW-DF2's also tested for a magnet, and the other methods have spin only where it found one. Wavenumbers are with the slab held still, so by the reduced mass the stretch of a bond to one of its atoms is too low, by up to about half where that atom is much the lighter. Reactants and products are each at their lowest found, and apart, from runs that aren't among those timed here. For a metal complex that any cycle doses, a whole silane, H2, O2, O3 and N2O, that is only among the forms in which it lands from the gas. Atoms count as bonded within 1.22 times the sum of their covalent radii plus 0.1 Å, and hollows of different stacking aren't told apart.", "search": "The learned potential PET-MAD began 18 scans and 40 guesses with the bonds half made, and refined the lowest, which it also tried at 24 other places. Another learned potential climbed from 32 copies of the lowest tops. A second search began from a low pose of Co(tmeda)Cl2* that DFT had relaxed. DFT tried 3 of the lowest paths, and a lower one may exist. Moves between sites and conformers are taken to be faster than the step. One calculator jumped between all these structures, which is the likely cause of any warning on its trajectory's energy.", "known_errors": ["Against 15 barriers of small molecules on Ru, Rh, Ir and NiAl, derived from measurements (three are those of functionals that match molecular beams, one of them RPBE), the mean absolute error was 0.41 eV (46% of the mean size) in rev-vdW-DF2, 0.50 (55%) in r²SCAN+rVV10, 0.35 (39%) in optB88-vdW and 0.16 (18%) in RPBE. On average rev-vdW-DF2 put the 7 from the gas 0.56 eV (77%) too low, the 5 splittings on the surface 0.29 eV (31%) too low and the 3 recombinations 0.28 eV (22%) too high. In rev-vdW-DF2, 29 differences between them of over 0.2 eV (0.87 on average) were 58% off, and 86% had the right sign. So rev-vdW-DF2 missed our pass mark (0.2 eV and 25%, with differences under 50% off and 85% right in sign). RPBE met it. Trends between faces are barely tested. No measured case had a halogen, a precursor or a large ligand, or was on Mo or a silicide.", "In all 26 whole reactions that were checked against tabulated enthalpies (of metal halides, carbonyls and RuO₄), all four methods put the way from the gaseous precursor to the film too far uphill, by a mean 1.6 to 1.9 eV a molecule (47% to 57% of the mean size). Their spread doesn't show this error, and how it's shared among the steps is unknown.", "A random 162 steps were searched again on PET-MAD alone, about three times as hard and from another seed. In rev-vdW-DF2 its top was over 0.1 eV lower (about 14% of a typical barrier) in 24, and that much higher in 11. Only 10 of the lower ones were converged saddles that lead to the products, and those were at most 0.5 eV lower.", "As a test of the program alone, VASP made r²SCAN+rVV10 single points on the same structures for 1099 steps of smaller fragments without spin. Its barriers differed from our DFT code's by a mean 0.004 eV (0.6% of their mean size), and by at most 0.03."], "outcome": "The top is a saddle that was converged on DFT's forces, with a negative curvature along its mode. DFT relaxations from its two sides gave the structures before and after it. Those could stop at 0.05 eV/Å, so either may be a shelf and no true minimum.", "top_above_the_reactants_eV": {"rev-vdW-DF2": -0.15, "r²SCAN+rVV10": 0.47, "optB88-vdW": -0.08, "RPBE": 0.09, "range": "0.62 eV, 314% of their mean size (0.62 eV without RPBE)"}, "reaction_energy_eV": {"rev-vdW-DF2": -0.83, "r²SCAN+rVV10": -0.49, "optB88-vdW": -0.63, "RPBE": -0.9, "range": "0.41 eV, 58% of their mean size (0.34 eV without RPBE)", "signs": "agree"}, "rates": {"about": "By transition-state theory, at kT/h over the highest in free energy of the top and the two sides, with no tunnelling, diffusion or count of equivalent paths. Where two fragments meet, a constant is per site, and is to be multiplied by both coverages. The adsorbate's atoms vibrate harmonically on a rigid slab, with imaginary modes and those under 50 cm⁻¹ raised to that, which understates the entropy of what is loosely bound.", "°C": [200, 300, 400], "forward": {"rev-vdW-DF2_zero_point_change_to_the_top_eV": 0.04, "rev-vdW-DF2_prefactor_over_the_top_at_300_°C_per_s": "1.8e+11", "log10_rate_constant_per_s": {"rev-vdW-DF2": [12.5, 12.2, 12.1], "r²SCAN+rVV10": [5.9, 6.8, 7.4], "optB88-vdW": [11.8, 11.7, 11.6], "RPBE": [9.9, 10.1, 10.2], "range": [6.6, 5.4, 4.7], "range_without_RPBE": [6.6, 5.4, 4.7]}}, "backward": {"rev-vdW-DF2_zero_point_change_to_the_top_eV": 0.0, "rev-vdW-DF2_prefactor_over_the_top_at_300_°C_per_s": "9.9e+11", "log10_rate_constant_per_s": {"rev-vdW-DF2": [4.7, 6.0, 6.9], "r²SCAN+rVV10": [1.8, 3.6, 4.8], "optB88-vdW": [6.1, 7.2, 7.9], "RPBE": [1.4, 3.2, 4.5], "range": [4.7, 4.0, 3.4], "range_without_RPBE": [4.3, 3.6, 3.1]}}}, "in_rev-vdW-DF2": {"apart": {"Co(tmeda)Cl2*": "Co to 1 Co and 2 Si; N to 1 Si; Cl to 1 Si (×2)", "Si*": "Si to 3 Co and 4 Si", "Co(tmeda)Cl*": "Co to 3 Co and 4 Si; N to 1 Si; Cl to 1 Si", "SiCl*": "Si to 3 Co and 4 Si"}, "along_the_path": {"before": {"eV_against_the_top_on_the_structures_mesh": -0.09, "parting_Co1–Cl26_Å": 2.57, "forming_Cl26–Si28_Å": 3.22, "bonded": "Co to 1 Co and 2 Si; N to 1 Si; Cl to 1 Si (×2); Si to 2 Co and 4 Si"}, "top": {"eV_against_the_top_on_the_structures_mesh": 0.0, "parting_Co1–Cl26_Å": 2.36, "forming_Cl26–Si28_Å": 2.7, "bonded": "Co to 1 Co and 2 Si; N to 1 Si; Cl to 1 Si; Si to 2 Co and 4 Si"}, "after": {"eV_against_the_top_on_the_structures_mesh": -0.55, "parting_Co1–Cl26_Å": 3.6, "forming_Cl26–Si28_Å": 2.14, "bonded": "Co to 1 Co and 2 Si; N to 1 Si; Cl to 1 Si; Si to 1 Co and 2 Si"}}, "at_the_top": {"bonds_to_the_slab_Å": {"Co1–Si(s)": [2.38, 2.45], "Co1–Co(s)": [2.54], "N6–Si(s)": [2.13], "Cl27–Si(s)": [2.27], "Si28–Si(s)": [2.26, 2.52, 2.57, 2.61], "Si28–Co(s)": [2.35, 2.46]}, "own_bonds_Å": {"C2–N6": 1.49, "N6–C7": 1.48, "N6–C11": 1.5, "C11–C14": 1.52, "C14–N17": 1.49, "N17–C18": 1.48, "N17–C22": 1.48, "Co1–Cl26": 2.36, "Co1–Cl27": 2.43, "Co1–Si28": 2.14, "Cl26–Si28": 2.7}, "bader_charge_e": -0.58, "bader_charges_e": {"Co1": 0.09, "C2": 0.27, "N6": -1.08, "C7": 0.28, "C11": 0.27, "C14": 0.29, "N17": -0.92, "C18": 0.29, "C22": 0.29, "Cl26": -0.58, "Cl27": -0.67, "Si28": 0.49}, "work_function_eV": {"clean": 5.15, "with_it": 4.15}, "d_band_centre_of_the_bonded_atoms_when_clean_eV": -1.25, "largest_move_of_a_slab_atom_Å": 0.36, "wavenumbers_cm-1": "43i 64 73 82 106 120 126 128 144 145 158 166 172 188 200 219 224 236 242 256 269 276 295 303 315 336 348 437 445 466 479 498 510 773 800 843 960 973 997 1007 1053 1059 1077 1089 1125 1134 1171 1178 1219 1224 1267 1307 1334 1375 1382 1393 1407 1412 1418 1422 1428 1431 1440 1440 1448 1452 1456 1467 2865 2886 2893 2926 2930 2933 2952 2984 3006 3009 3012 3025 3034 3037 3038 3066", "structure_Å": "Co1 0.00 0.00 1.65; C2 -1.15 -5.61 2.67; H3 -1.20 -5.74 3.76; H4 -1.56 -6.50 2.17; H5 -0.11 -5.46 2.36; N6 -1.95 -4.42 2.28; C7 -3.34 -4.60 2.76; H8 -3.99 -3.81 2.37; H9 -3.71 -5.57 2.39; H10 -3.36 -4.61 3.86; C11 -1.29 -3.22 2.88; H12 -0.43 -2.98 2.23; H13 -0.89 -3.53 3.86; C14 -2.19 -2.01 3.04; H15 -2.90 -2.17 3.88; H16 -2.78 -1.85 2.12; N17 -1.43 -0.76 3.31; C18 -0.66 -0.91 4.57; H19 0.14 -1.64 4.44; H20 -1.33 -1.25 5.38; H21 -0.22 0.05 4.84; C22 -2.45 0.30 3.53; H23 -1.94 1.25 3.75; H24 -3.07 0.42 2.63; H25 -3.10 0.04 4.38; Cl26 0.69 1.72 3.12; Cl27 1.67 -1.66 2.23; Si28 -0.89 1.81 0.93; Co(s) 0.39 -0.58 -0.80; Si(s) -1.71 -0.52 0.07; Si(s) 1.44 1.27 0.13; Si(s) -1.88 -4.28 0.16; Si(s) 1.49 -2.37 0.08; Si(s) -0.70 1.31 -1.58; Co(s) -2.81 1.48 -0.57; Co(s) 0.24 3.21 -0.58; Si(s) -2.02 3.59 0.13"}}, "notes": ["Whatever has over nine atoms other than H is in a wider cell than the rest. Each energy is taken against its own cell's clean slab.", "In rev-vdW-DF2, optB88-vdW the top lies below the reactants or the products, so the barrier is only the rise to the higher of those."], "notes_on_the_results": {"doubts": ["The minimum just before the top, with the reactants side by side, lies 0.24 eV below them apart, so the barrier from there is that much higher."]}, "run_times": ["a search for a fragment's poses with the learned potential PET-MAD (171 atoms): 2,163 s on 16 vCPUs (Intel Xeon).", "a search for a step's saddles with the learned potential PET-MAD, 2 runs (172 atoms): 3,152 to 3,970 s each on 16 vCPUs (AMD EPYC).", "rev-vdW-DF2 search for a saddle and its ends in our DFT code, with the learned potential PET-MAD choosing the steps, 2 runs (172 atoms): 4,412 to 9,942 s each on 16 vCPUs (AMD EPYC, Intel Xeon).", "rev-vdW-DF2 relaxation of a slab in our DFT code (144 atoms): 66 s on 16 vCPUs (AMD EPYC).", "rev-vdW-DF2 single point on a slab in our DFT code, with a search for lower electronic states, 2 runs (144 atoms): 41 to 635 s each on 16 vCPUs (AMD EPYC).", "r²SCAN+rVV10 single point on a slab in our DFT code, with a search for lower electronic states, 2 runs (144 to 172 atoms): 256 to 572 s each on 16 vCPUs (AMD EPYC, Intel Xeon).", "optB88-vdW single point on a slab in our DFT code, with a search for lower electronic states, 2 runs (144 to 172 atoms): 76 to 316 s each on 16 vCPUs (AMD EPYC, Intel Xeon).", "RPBE single point on a slab in our DFT code, with a search for lower electronic states, 2 runs (144 to 172 atoms): 65 to 86 s each on 16 vCPUs (AMD EPYC).", "searches for saddles and their ends with a learned potential, and not DFT (172 atoms): 12 s on one shared H100.", "rev-vdW-DF2 single point on a slab in our DFT code, with a search for lower electronic states (172 atoms): 803 s on 32 vCPUs (Intel Xeon).", "a run of our DFT code that needed more memory, 3 runs (172 atoms): 580 to 3,003 s each on 16 vCPUs (Intel Xeon).", "rev-vdW-DF2 force constants of an adsorbate by finite differences in our DFT code, 3 runs (172 atoms): 2,296 to 3,696 s each on 32 vCPUs (Intel Xeon).", "rev-vdW-DF2 force constants of an adsorbate by finite differences in our DFT code, 2 runs (172 atoms): 2,427 to 5,084 s each on 16 vCPUs (Intel Xeon)."]}